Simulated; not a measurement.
{"step": "AlH* → Al* + H*", "face": "RuAl(110)", "about": "Part of a network of reactions for the thermal atomic layer deposition of RuAl on itself. The slab was cut from the crystal at rev-vdW-DF2's lattice (a = 2.993 Å), and is 6.3 Å thick, with its lowest 50% of atoms held and Al and Ru outermost. In rev-vdW-DF2 its surface energy is 42% above that of the lowest face that was tried, (100), at chemical potentials midway between those of the film's equilibria with its two neighbouring solids. In rev-vdW-DF2's tests of this slab with Cl, CO and an adatom, a finer k-mesh than the energies' moved an energy of adsorption by up to 0.007 eV (0.4%), a wider cell (where the site was the same) by 0.01 eV (0.6%), and more held layers by 0.05 eV (2.7%), where the percentages are of those energies' mean size. The clean slab has no moment in rev-vdW-DF2, but r²SCAN+rVV10 has a magnetic state that is 1 meV an atom lower, which isn't used.", "method": "Plane-wave PAW DFT in our DFT code. rev-vdW-DF2 made the structures and vibrations, from starts that learned potentials proposed, and r²SCAN+rVV10, optB88-vdW and RPBE are single points on those structures. optB88-vdW is close kin to rev-vdW-DF2, so their agreement shows little, and RPBE has no dispersion, so it binds large fragments too weakly. A star marks what is adsorbed. Each fragment is alone in its cell on a clean face, where a film that grows is crowded and rough. Energies are electronic, with no zero-point energy unless they say so. The slab is Al32Ru32, with its lowest 32 atoms held, in a cell of 1.01 nm² by 22.5 Å, with a dipole correction. Its k-mesh is 2×2 shifted for structures and 3×3 for energies, which are extrapolated from a Gaussian smearing of 0.2 eV. Each energy had a search for lower electronic states. rev-vdW-DF2's also tested for a magnet, and the other methods have spin only where it found one. Wavenumbers are with the slab held still, so by the reduced mass the stretch of a bond to one of its atoms is too low, by up to about half where that atom is much the lighter. Reactants and products are each at their lowest found, and apart, from runs that aren't among those timed here. Atoms count as bonded within 1.22 times the sum of their covalent radii plus 0.1 Å, and hollows of different stacking aren't told apart.", "search": "The learned potential PET-MAD began 18 scans and 40 guesses with the bonds half made, and refined the lowest, which it also tried at 24 other places. Another learned potential climbed from 32 copies of the lowest tops. DFT tried 1 of the lowest paths, and a lower one may exist. Moves between sites and conformers are taken to be faster than the step. One calculator jumped between all these structures, which is the likely cause of any warning on its trajectory's energy.", "known_errors": ["Against 15 barriers of small molecules on Ru, Rh, Ir and NiAl, derived from measurements (three are those of functionals that match molecular beams, one of them RPBE), the mean absolute error was 0.41 eV (46% of the mean size) in rev-vdW-DF2, 0.50 (55%) in r²SCAN+rVV10, 0.35 (39%) in optB88-vdW and 0.16 (18%) in RPBE. On average rev-vdW-DF2 put the 7 from the gas 0.56 eV (77%) too low, the 5 splittings on the surface 0.29 eV (31%) too low and the 3 recombinations 0.28 eV (22%) too high. In rev-vdW-DF2, 29 differences between them of over 0.2 eV (0.87 on average) were 58% off, and 86% had the right sign. So rev-vdW-DF2 missed our pass mark (0.2 eV and 25%, with differences under 50% off and 85% right in sign). RPBE met it. Trends between faces are barely tested. No measured case had a halogen, a precursor or a large ligand, or was on Mo or a silicide.", "In all 26 whole reactions that were checked against tabulated enthalpies (of metal halides, carbonyls and RuO₄), all four methods put the way from the gaseous precursor to the film too far uphill, by a mean 1.6 to 1.9 eV a molecule (47% to 57% of the mean size). Their spread doesn't show this error, and how it's shared among the steps is unknown.", "A random 162 steps were searched again on PET-MAD alone, about three times as hard and from another seed. In rev-vdW-DF2 its top was over 0.1 eV lower (about 14% of a typical barrier) in 24, and that much higher in 11. Only 10 of the lower ones were converged saddles that lead to the products, and those were at most 0.5 eV lower.", "As a test of the program alone, VASP made r²SCAN+rVV10 single points on the same structures for 1099 steps of smaller fragments without spin. Its barriers differed from our DFT code's by a mean 0.004 eV (0.6% of their mean size), and by at most 0.03."], "outcome": "The top is a saddle that was converged on DFT's forces, with a negative curvature along its mode. DFT relaxations from its two sides gave the structures before and after it. Those could stop at 0.05 eV/Å, so either may be a shelf and no true minimum.", "top_above_the_reactants_eV": {"rev-vdW-DF2": 0.02, "r²SCAN+rVV10": 0.02, "optB88-vdW": 0.03, "RPBE": 0.02, "range": "0.01 eV, of values near zero (0.01 eV without RPBE)"}, "reaction_energy_eV": {"rev-vdW-DF2": -0.24, "r²SCAN+rVV10": -0.27, "optB88-vdW": -0.23, "RPBE": -0.21, "range": "0.06 eV, 25% of their mean size (0.04 eV without RPBE)", "signs": "agree"}, "rates": {"about": "By transition-state theory, at kT/h over the highest in free energy of the top and the two sides, with no tunnelling, diffusion or count of equivalent paths. Where two fragments meet, a constant is per site, and is to be multiplied by both coverages. The adsorbate's atoms vibrate harmonically on a rigid slab, with imaginary modes and those under 50 cm⁻¹ raised to that, which understates the entropy of what is loosely bound.", "°C": [200, 300, 400], "forward": "In every method its free energy only falls, so it's at the theory's ceiling of kT/h, about 1e13 per s.", "backward": {"rev-vdW-DF2_zero_point_change_to_the_top_eV": -0.05, "rev-vdW-DF2_prefactor_over_the_top_at_300_°C_per_s": "2.2e+13", "log10_rate_constant_per_s": {"rev-vdW-DF2": [10.7, 11.3, 11.7], "r²SCAN+rVV10": [10.4, 11.0, 11.5], "optB88-vdW": [10.9, 11.4, 11.8], "RPBE": [11.1, 11.5, 11.9], "range": [0.7, 0.5, 0.4], "range_without_RPBE": [0.5, 0.4, 0.3]}}}, "in_rev-vdW-DF2": {"apart": {"AlH*": "Al to 2 Al and 2 Ru; H to 1 Ru", "Al*": "Al to 2 Al and 2 Ru", "H*": "H to 2 Ru"}, "along_the_path": {"before": {"eV_against_the_top_on_the_structures_mesh": -0.02, "parting_Al1–H2_Å": 1.92, "bonded": "Al to 2 Al and 2 Ru; H to 1 Ru"}, "top": {"eV_against_the_top_on_the_structures_mesh": 0.0, "parting_Al1–H2_Å": 2.25, "bonded": "Al to 2 Al and 2 Ru; H to 1 Ru"}, "after": {"eV_against_the_top_on_the_structures_mesh": -0.31, "parting_Al1–H2_Å": 3.22, "bonded": "Al to 2 Al and 2 Ru; H to 2 Ru"}}, "at_the_top": {"bonds_to_the_slab_Å": {"Al1–Ru(s)": [2.39, 2.4], "Al1–Al(s)": [2.85, 2.85], "H2–Ru(s)": [1.66]}, "bader_charge_e": 0.82, "bader_charges_e": {"Al1": 1.05, "H2": -0.23}, "work_function_eV": {"clean": 4.91, "with_it": 4.61}, "d_band_centre_of_the_bonded_atoms_when_clean_eV": -0.83, "largest_move_of_a_slab_atom_Å": 0.15, "wavenumbers_cm-1": "377i 135 156 230 295 1743", "structure_Å": "Al1 0.00 0.00 1.86; H2 1.14 1.93 1.60; Al(s) -1.73 1.23 -0.04; Al(s) 1.73 -1.22 -0.04; Ru(s) -0.89 -1.24 0.02; Ru(s) 0.92 1.32 0.08"}}, "run_times": ["a search for a fragment's poses with the learned potential PET-MAD (66 atoms): 139 s on 16 vCPUs (Intel Xeon).", "a search for a step's saddles with the learned potential PET-MAD (66 atoms): 691 s on 16 vCPUs (Intel Xeon).", "rev-vdW-DF2 search for a saddle and its ends in our DFT code, with the learned potential PET-MAD choosing the steps (66 atoms): 177 s on 16 vCPUs (AMD EPYC).", "rev-vdW-DF2 relaxation of a slab in our DFT code (64 atoms): 22 s on 16 vCPUs (AMD EPYC).", "rev-vdW-DF2 single point on a slab in our DFT code, with a search for lower electronic states, 3 runs (64 to 66 atoms): 40 to 566 s each on 16 vCPUs (AMD EPYC, Intel Xeon).", "r²SCAN+rVV10 single point on a slab in our DFT code, with a search for lower electronic states, 2 runs (64 to 66 atoms): 60 to 93 s each on 16 vCPUs (AMD EPYC).", "optB88-vdW single point on a slab in our DFT code, with a search for lower electronic states, 2 runs (64 to 66 atoms): 31 to 61 s each on 16 vCPUs (AMD EPYC, Intel Xeon).", "RPBE single point on a slab in our DFT code, with a search for lower electronic states, 2 runs (64 to 66 atoms): 22 to 30 s each on 16 vCPUs (Intel Xeon).", "searches for saddles and their ends with a learned potential, and not DFT (66 atoms): 17 s on one shared H100.", "rev-vdW-DF2 force constants of an adsorbate by finite differences in our DFT code (66 atoms): 110 s on 16 vCPUs (AMD EPYC)."]}